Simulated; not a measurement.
{"formula": "C10H11ClN2OS", "space_group": "P-1", "property": "electric field gradients and quadrupole couplings", "method": {"name": "r²SCAN+rVV10", "program": "dft", "known_error": "In our tests on 74 crystals, 83 quadrupole couplings of various elements lay typically 10% from the measured ones, and within 25% four times in five, though small ones can be far off."}, "notes": ["The gradients are for atoms at rest. Vzz is the tensor's principal value of largest size. A coupling is the size of eQVzz/h, for the isotope's tabulated quadrupole moment Q (Stone, IAEA, INDC(NDS)-0833, 2021). A site's number counts its element's sites in the structure's order.", "Our tests had no ²H, and no ¹⁴N in a molecule. Where water or a CH₃, NH₃ or NH₄ group turns, a measured coupling is an average, and can be far smaller.", "The remaining notes are on the crystal's structure and ground state.", "In a crystal of molecules, the gap in r²SCAN+rVV10 was typically 35 to 45% narrower than by G₀W₀ in our tests."], "caution": "Some of these results are doubtful; see the notes after them.", "values": {"sites": {"C1": {"Vzz_1e21_V_per_m2": 3.18, "asymmetry": 0.02}, "C2": {"Vzz_1e21_V_per_m2": 2.86, "asymmetry": 0.16}, "C3": {"Vzz_1e21_V_per_m2": 2.95, "asymmetry": 0.11}, "C4": {"Vzz_1e21_V_per_m2": 2.51, "asymmetry": 0.84}, "C5": {"Vzz_1e21_V_per_m2": -2.96, "asymmetry": 0.4}, "C6": {"Vzz_1e21_V_per_m2": 3.04, "asymmetry": 0.11}, "C7": {"Vzz_1e21_V_per_m2": 2.72, "asymmetry": 0.21}, "C8": {"Vzz_1e21_V_per_m2": 4.75, "asymmetry": 0.26}, "C9": {"Vzz_1e21_V_per_m2": 3.78, "asymmetry": 0.68}, "C10": {"Vzz_1e21_V_per_m2": 0.95, "asymmetry": 0.68}, "H1": {"Vzz_1e21_V_per_m2": 2.85, "asymmetry": 0.06, "isotope": "2H", "quadrupole_coupling_size_MHz": 0.197, "highest_NQR_line_MHz": 0.151}, "H2": {"Vzz_1e21_V_per_m2": 2.85, "asymmetry": 0.06, "isotope": "2H", "quadrupole_coupling_size_MHz": 0.197, "highest_NQR_line_MHz": 0.151}, "H3": {"Vzz_1e21_V_per_m2": 2.86, "asymmetry": 0.22, "isotope": "2H", "quadrupole_coupling_size_MHz": 0.198, "highest_NQR_line_MHz": 0.159}, "H4": {"Vzz_1e21_V_per_m2": 2.81, "asymmetry": 0.05, "isotope": "2H", "quadrupole_coupling_size_MHz": 0.194, "highest_NQR_line_MHz": 0.148}, "H5": {"Vzz_1e21_V_per_m2": 2.89, "asymmetry": 0.05, "isotope": "2H", "quadrupole_coupling_size_MHz": 0.2, "highest_NQR_line_MHz": 0.152}, "H6": {"Vzz_1e21_V_per_m2": 2.88, "asymmetry": 0.06, "isotope": "2H", "quadrupole_coupling_size_MHz": 0.199, "highest_NQR_line_MHz": 0.152}, "H7": {"Vzz_1e21_V_per_m2": 2.65, "asymmetry": 0.04, "isotope": "2H", "quadrupole_coupling_size_MHz": 0.183, "highest_NQR_line_MHz": 0.139}, "H8": {"Vzz_1e21_V_per_m2": 3.11, "asymmetry": 0.17, "isotope": "2H", "quadrupole_coupling_size_MHz": 0.215, "highest_NQR_line_MHz": 0.17}, "H9": {"Vzz_1e21_V_per_m2": 2.74, "asymmetry": 0.05, "isotope": "2H", "quadrupole_coupling_size_MHz": 0.189, "highest_NQR_line_MHz": 0.144}, "H10": {"Vzz_1e21_V_per_m2": 2.88, "asymmetry": 0.07, "isotope": "2H", "quadrupole_coupling_size_MHz": 0.199, "highest_NQR_line_MHz": 0.153}, "H11": {"Vzz_1e21_V_per_m2": 2.69, "asymmetry": 0.06, "isotope": "2H", "quadrupole_coupling_size_MHz": 0.186, "highest_NQR_line_MHz": 0.142}, "O": {"Vzz_1e21_V_per_m2": -15.3, "asymmetry": 0.12, "isotope": "17O", "quadrupole_coupling_size_MHz": 9.45, "highest_NQR_line_MHz": 2.83}, "N1": {"Vzz_1e21_V_per_m2": -7.16, "asymmetry": 0.41, "isotope": "14N", "quadrupole_coupling_size_MHz": 3.54, "highest_NQR_line_MHz": 3.02}, "N2": {"Vzz_1e21_V_per_m2": -6.48, "asymmetry": 0.54, "isotope": "14N", "quadrupole_coupling_size_MHz": 3.21, "highest_NQR_line_MHz": 2.84}, "S": {"Vzz_1e21_V_per_m2": 20.5, "asymmetry": 0.77, "isotope": "33S", "quadrupole_coupling_size_MHz": 34.5, "highest_NQR_line_MHz": 18.9}, "Cl": {"Vzz_1e21_V_per_m2": 34.8, "asymmetry": 0.02, "Vzz_axis": "towards a neighbouring C", "isotope": "35Cl", "quadrupole_coupling_size_MHz": 68.7, "highest_NQR_line_MHz": 34.4}}}, "structure": {"cell": {"a": 5.744, "b": 10.104, "c": 10.34, "alpha": 111.51, "beta": 101.25, "gamma": 97.17}, "sites": [["C", "2i", 0.0296, 0.4804, 0.1925], ["C", "2i", 0.0561, 0.7775, 0.9545], ["C", "2i", 0.1145, 0.6584, 0.8561], ["C", "2i", 0.1159, 0.0689, 0.7566], ["C", "2i", 0.1496, 0.244, 0.9977], ["C", "2i", 0.2357, 0.5005, 0.1447], ["C", "2i", 0.2964, 0.3819, 0.0471], ["C", "2i", 0.336, 0.2742, 0.3618], ["C", "2i", 0.3906, 0.8954, 0.7113], ["C", "2i", 0.4538, 0.7852, 0.586], ["H", "2i", 0.0195, 0.4262, 0.7337], ["H", "2i", 0.1684, 0.8859, 0.995], ["H", "2i", 0.1427, 0.9316, 0.5618], ["H", "2i", 0.1814, 0.1874, 0.2903], ["H", "2i", 0.2742, 0.6742, 0.818], ["H", "2i", 0.3467, 0.6091, 0.1825], ["H", "2i", 0.2928, 0.6979, 0.5218], ["H", "2i", 0.3552, 0.0811, 0.9335], ["H", "2i", 0.3842, 0.3439, 0.3079], ["H", "2i", 0.456, 0.3946, 0.0081], ["H", "2i", 0.4992, 0.161, 0.4829], ["O", "2i", 0.4885, 0.9227, 0.8374], ["N", "2i", 0.2164, 0.1237, 0.898], ["N", "2i", 0.2107, 0.9607, 0.6704], ["S", "2i", 0.1164, 0.8765, 0.321], ["Cl", "2i", 0.2335, 0.3843, 0.5113]], "relaxed_in": "r²SCAN+rVV10", "starting_structure": "a measured one from the Crystallography Open Database"}, "ground_state": {"method": "r²SCAN+rVV10", "program": "dft", "energy_above_hull_meV_per_atom": 215, "magnetic_order": "none"}, "notes_on_the_results": {"notes": ["By Löwdin's projections, Cl's p orbital along the axis of Vzz holds 1.29 electrons, and the two across it 1.96 each on average. These counts move charge from anions to cations, so they compare only between sites with like neighbours, and to about 0.03 electron. In our tests such counts followed large changes of a gradient, but not always those of about 10%.", "Where the asymmetry is near 1, Vzz's sign and axis say little.", "The remaining notes are on the crystal's structure and ground state.", "Its volume ends 7% smaller than in the measured structure from which it began. The calculation leaves out thermal and zero-point expansion."]}, "run_times": {"this_property": ["r²SCAN+rVV10 single point with electric field gradients (52 atoms, 96 k-points): 29 s on 16 vCPUs (Intel Xeon).", "r²SCAN+rVV10 single point (52 atoms, 96 k-points): 33 s on 16 vCPUs (AMD EPYC).", "Together these used 17 vCPU-minutes."]}}